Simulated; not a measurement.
{"formula": "SrCrSi4O10", "space_group": "P4/ncc", "property": "Bader charges", "method": {"name": "r²SCAN+U (U = 1 eV on Cr), with Bader's analysis of the density", "program": "our DFT code", "known_error": "In our tests on over 100 crystals, our DFT code's and VASP's mean charges of an element differed by 0.01 e in the median, and by about 0.3 e at most, in perchlorates, where our DFT code's match a calculation with all the electrons."}, "notes": ["Sites are numbered by element in the order of the structure's list, and are given only where an element's atoms differ by 0.05 e or more.", "A Bader charge is not an oxidation state: in a salt it's usually smaller, and in an alloy it also counts how the atoms share the space.", "Our own script averages the atoms' charges, and gives any maximum of the density on a bond between two like atoms of a non-metal or metalloid to those atoms.", "The remaining notes are on the crystal's structure and ground state.", "In our tests on oxides, the gap in r²SCAN with a U missed measured ones by 0.5 eV on average, and was about as often too wide as too narrow.", "r²SCAN+U can choose the wrong magnetic order, or give one to a crystal that really has none."], "caution": "The crystal's structure or ground state is in some doubt; see the notes after the results.", "values": {"mean_charges_e": {"Sr": 1.69, "Cr": 1.47, "Si": 3.35, "O": -1.66}, "charges_of_unlike_sites_e": {"O1": -1.71, "O2": -1.7, "O3": -1.59}, "mean_basin_volumes_Å3": {"Sr": 17.0, "Cr": 15.8, "Si": 2.7, "O": 17.3}}, "structure": {"origin_choice": 2, "cell": {"a": 7.469, "c": 15.612}, "sites": [["Sr", "4b", 0.75, 0.25, 0], ["Cr", "4c", 0.25, 0.25, 0.0859], ["Si", "16g", 0.0089, 0.0731, 0.3494], ["O", "8f", 0.5365, 0.4635, 0.25], ["O", "16g", 0.0018, 0.2114, 0.8685], ["O", "16g", 0.0105, 0.1318, 0.0858]], "relaxed_in": "r²SCAN+U (U = 1 eV on Cr)", "starting_structure": "a measured one from the Crystallography Open Database"}, "ground_state": {"method": "r²SCAN+U", "program": "our DFT code", "energy_above_hull_meV_per_atom": 3, "magnetic_order": "antiferromagnetic", "kind_of_order_is_decided_in_this_method": false}, "notes_on_the_results": {"notes": ["The remaining notes are on the crystal's structure and ground state.", "The lowest calculated mixture of competing phases rests on the fitted energy of Cr, with which that metal's compounds are usually off by 0.1 eV for each of its atoms, and seldom by over 0.3. Alloys and other metal-rich compounds of Cr are left out in r²SCAN+U, and one of them might lower the mixture.", "The magnetic order is undecided, since the lowest states are too close to rank with confidence.", "The gap depends on the order: in r²SCAN+U and on the same k-points, another state, with a net moment of 2.0 μB per formula unit, has a gap that is 0.13 eV narrower."]}, "run_times": {"this_property": ["Our DFT code, r²SCAN+U single point with Bader charges (64 atoms, 75 k-points, spin-polarised): 2.6 min on 16 vCPUs (AMD EPYC)."]}}